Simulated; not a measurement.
{"formula": "FeV2O4", "space_group": "C2/c", "property": "band gap", "method": {"name": "HSE06, without phonons or spin–orbit coupling", "program": "dft", "known_error": "In our tests on 44 magnetic insulators of 3d metals, HSE06 missed the measured gap, mostly an edge of absorption, by 0.7 eV on average, and was usually too wide."}, "notes": ["The least direct gap is taken within one spin.", "HSE06's band edges were sought on its k-mesh, at points where the ground state's bands lie at or near their edges, and where its own levels pointed to a narrower gap. So a place that symmetry doesn't fix is usually taken from those bands, and is only rough.", "HSE06 can hold up moments and open a false gap in a compound that is really a metal, as many with one d electron or a mixed valence are.", "Coordinates of k are in the reciprocal axes of the conventional cell.", "The remaining notes are on the crystal's structure and ground state.", "r²SCAN+U can choose the wrong magnetic order, or give one to a crystal that really has none.", "With a U, an order of the d orbitals can distort a crystal far more than it really does."], "caution": "The crystal's structure or ground state is in some doubt; see the notes after the results.", "structure": {"cell": {"a": 8.549, "b": 8.166, "c": 6.097, "beta": 134.45}, "sites": [["Fe", "4e", 0, 0.3761, 0.25], ["V", "4a", 0, 0, 0], ["V", "4c", 0.25, 0.25, 0], ["O", "8f", 0.0115, 0.2447, 0.5402], ["O", "8f", 0.221, 0.0055, 0.9747]], "relaxed_in": "r²SCAN+U (U = 2.5 eV on Fe and 1 eV on V)", "starting_structure": "a measured one from the Crystallography Open Database"}, "values": {"band_gap_eV": 2.22, "gap_type": "indirect", "valence_top_at": "near k = (0.93, 0, −0.29)", "conduction_bottom_at": "Γ", "least_direct_gap_eV": 2.31, "least_direct_gap_at": "near k = (0.01, 0.96, 0.21)", "sizes_of_the_largest_moments_within_atomic_spheres_μB": {"Fe": 3.33, "V": 1.53}}, "measured": ["Measured on FeV2O4 (spinel, Fd-3m): ordered moment 0.85 μB (for V)."], "ground_state": {"method": "r²SCAN+U", "program": "dft", "energy_above_hull_meV_per_atom": 0, "band_gap_eV": 1.08, "magnetic_order": "ferrimagnetic"}, "notes_on_the_results": {"notes": ["Both edges belong to the spin of the negative moments.", "The remaining notes are on the crystal's structure and ground state.", "The crystal's structure is within 0.1 Å of space group Fddd.", "The crystal's relaxation began in space group Fd-3m with 14 atoms in the primitive cell, and didn't keep that symmetry.", "The lowest calculated mixture of competing phases rests on the fitted energy of Fe, with which that metal's compounds are usually off by 0.1 eV for each of its atoms, and seldom by over 0.3. Alloys and other metal-rich compounds of Fe are left out in r²SCAN+U, and one of them might lower the mixture."]}, "run_times": {"this_property": ["HSE06 single point with band energies (14 atoms, 48 k-points, bands at 3 k-points, spin-polarised): 8.9 min on 16 vCPUs (AMD EPYC)."]}}